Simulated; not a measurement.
{"formula": "AgCuPSe4", "space_group": "I-4", "property": "electric field gradients and quadrupole couplings", "method": {"name": "r²SCAN+rVV10", "program": "dft", "known_error": "In our tests on 74 crystals, 83 quadrupole couplings of various elements lay typically 10% from the measured ones, and within 25% four times in five, though small ones can be far off."}, "notes": ["The gradients are for atoms at rest. Vzz is the tensor's principal value of largest size. A coupling is the size of eQVzz/h, for the isotope's tabulated quadrupole moment Q (Stone, IAEA, INDC(NDS)-0833, 2021)."], "caution": "Some of these results are doubtful; see the notes after them.", "structure": {"cell": {"a": 6.094, "c": 9.164}, "sites": [["Ag", "2a", 0, 0, 0], ["Cu", "2b", 0, 0, 0.5], ["P", "2c", 0, 0.5, 0.25], ["Se", "8g", 0.2092, 0.2585, 0.3672]], "relaxed_in": "r²SCAN+rVV10", "starting_structure": "a calculated one from the Alexandria database"}, "values": {"sites": {"Ag": {"Vzz_1e21_V_per_m2": 2.54, "asymmetry": 0.0}, "Cu": {"Vzz_1e21_V_per_m2": -1.32, "asymmetry": 0.0, "Vzz_axis": "along c", "isotope": "63Cu", "quadrupole_coupling_size_MHz": 7.03, "highest_NQR_line_MHz": 3.52}, "P": {"Vzz_1e21_V_per_m2": 0.04}, "Se": {"Vzz_1e21_V_per_m2": 38.7, "asymmetry": 0.27}}}, "ground_state": {"method": "r²SCAN+rVV10", "program": "dft", "energy_above_hull_meV_per_atom": 45, "magnetic_order": "none"}, "notes_on_the_results": {"notes": ["By Löwdin's projections, Cu's d orbitals hold 9.69 electrons, and dxy + dx²−y² − (dxz + dyz)/2 − dz² is −0.08, with z along the axis of Vzz. These counts move charge from anions to cations, so they compare only between sites with like neighbours, and to about 0.03 electron. A positive imbalance makes Vzz more positive, but uneven p orbitals, which aren't counted, often outweigh it.", "At Ag, P and Se, a coarser mesh of k-points may change the gradient by up to a quarter, or by 0.04 × 10²¹ V/m² where it is small.", "At P the asymmetry comes out as 0.00. Only Vzz is given as a value, and it shows only that the gradient is near zero, since in a metal so small a one may be mostly the k-mesh's noise."]}, "run_times": {"this_property": ["r²SCAN+rVV10 single point with electric field gradients, 2 runs (7 atoms): 21 s (1,152 k-points) and 39 s (2,400 k-points) on 16 vCPUs (AMD EPYC).", "r²SCAN+rVV10 single point (7 atoms, 8×8×8 k-mesh): 48 s on 4 vCPUs (AMD EPYC).", "Together these used 19 vCPU-minutes."]}}